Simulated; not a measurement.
{"formula": "HoNiO3", "space_group": "Pnma", "property": "orbital make-up of the electronic states", "method": {"name": "r²SCAN+U (U = 2.4 eV on Ni), with Löwdin's projections of the states", "program": "our DFT code", "known_error": "In our tests on eleven compounds of Cr to Ni, VASP's U, which acts on other orbitals than our DFT code's, gave the d states 1 to 9 points more of the valence edge, in one made the lowest empty state another band's, and moved the d states' centre up by up to 0.4 eV and the anion's p down by up to 0.6 in the five where those were compared, while another choice of orbitals often changes a share by 10 to 60% of itself."}, "notes": ["Our DFT code projects the states on free atoms' orbitals, made orthogonal by Löwdin's method, and our own script averages over energy, so counts and shares are approximate.", "A shell's centre is the mean energy of the middle 80% of its filled states, over all its element's atoms, and its marks are the means around their 10% and 90% points. Its count includes its share of the bonds, so a formally empty shell has one too.", "What a shell has below the lowest energy that is counted, as in the 2s bands of N, O and F, is left out, so its count can be short.", "Energies are from the Fermi level, and states are counted down to −12 eV. A shell may have gaps between its marks, so its centre is a mean and needn't be a level. Weight in a distant band can pull a mark far out, and the centre too.", "The U lowers the filled states of the shell that it acts on and raises the empty ones, so these figures depend on its size.", "Densities of states are of both spins, and are converged to about 5%, except beside narrow peaks and in dips. Those at the Fermi level are averaged over about 0.1 eV, so beside a steep edge they take in its tail.", "The rest of the states lies in shells that aren't named, such as most elements' outer s, or in no orbital, as between the atoms. Most metals' empty p shells aren't projected on, so their neighbours' counts and shares take in part of that weight.", "The d shell of Ho is wide enough to take in part of the neighbours' states, so its weight in the filled states and at the Fermi level can be too high.", "The remaining notes are on the crystal's structure and ground state.", "Ho is calculated as trivalent, with its 4f electrons held in the core, so their moment and levels are left out. Its PAW file is pslibrary's, regenerated with an added f projector that was set by agreement with VASP.", "r²SCAN+U can choose the wrong magnetic order, or give one to a crystal that really has none."], "caution": "The crystal's structure or ground state is in some doubt; see the notes after the results.", "values": {"filled_shells": {"Ho 5d": {"electrons_per_atom": 1.2, "centre_eV": -3.64, "lower_mark_eV": -5.9, "upper_mark_eV": -1.6}, "Ni 3d": {"electrons_per_atom": 8.1, "centre_eV": -3.78, "lower_mark_eV": -5.9, "upper_mark_eV": -1.5}, "O 2p": {"electrons_per_atom": 5.0, "centre_eV": -3.08, "lower_mark_eV": -5.7, "upper_mark_eV": -1.2}}, "states_at_the_fermi_level_per_eV_per_atom": 0.13, "mean_states_per_eV_per_atom_in_ranges_from_the_fermi_level": {"−1.5 to 0 eV": 0.51, "−0.3 to 0 eV": 0.12, "0 to 0.3 eV": 0.15, "0 to 1.5 eV": 0.13}, "shares_at_the_fermi_level_percent": {"O 2p": 64, "Ni 3d": 29, "Ho 5d": 2, "the rest": 5}, "states_at_the_fermi_level_per_eV_per_atom_of_its_element": {"Ho 5d": 0.014, "Ni 3d": 0.18, "O 2p": 0.13}}, "structure": {"cell": {"a": 5.532, "b": 7.362, "c": 5.141}, "sites": [["Ho", "4c", 0.0777, 0.25, 0.4788], ["Ni", "4a", 0, 0, 0], ["O", "4c", 0.4704, 0.25, 0.6036], ["O", "8d", 0.1935, 0.5515, 0.6948]], "relaxed_in": "r²SCAN+U (U = 2.4 eV on Ni)", "starting_structure": "a calculated one from the Materials Project"}, "ground_state": {"method": "r²SCAN+U", "program": "our DFT code", "energy_above_hull_meV_per_atom": 0, "magnetic_order_without_4f_moments": "ferromagnetic"}, "notes_on_the_results": {"notes": ["Within 1.5 eV of the Fermi level the density of states, per eV and atom and averaged over about 0.1 eV, is highest (1.15) at the lower end of that range. Within 1.5 eV of the Fermi level it is lowest (0.086) at the upper end of that range.", "The remaining notes are on the crystal's structure and ground state.", "The electrons with a U may settle in several states, and this is the lowest that a search found in this cell.", "The crystal comes out as a metal with its U, which suits insulators: a U favours moments, and an order of charges or orbitals that would open a gap can be missed."]}, "run_times": {"this_property": ["Our DFT code, r²SCAN+U single point with density of states (20 atoms, 245 k-points, 1,404-point k-mesh for the density of states, spin-polarised): 87 s on 16 vCPUs (AMD EPYC)."]}}